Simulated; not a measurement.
{"formula": "Cr3S4", "space_group": "C2/m", "property": "relaxed structure and formation energy", "method": {"name": "r²SCAN", "program": "dft", "known_error": "On magnetic metals in our tests, it missed measured formation enthalpies by 0.08 eV per atom and volumes by 2% on average. Its competing phases and elements may have used any of our builds. Put on one zero, their energies agreed within 0.13 meV per atom in nine of ten, but about one magnetic run in fifty ended in another state."}, "notes": ["A learned potential took the relaxation's first steps, and DFT finished it. No distortion of lower symmetry was looked for, except any that an order of spins or orbitals brings, so the crystal may be unstable against one.", "The hull is built from a list of measured and predicted phases of these elements, in the same method. Most of those were relaxed by a learned potential and then loosely by DFT, which in a few left the potential's cell as it was.", "In our tests the cohesive energies of 22 transition metals missed by 0.4 eV per atom on average, and a compound carries its elements' errors in proportion.", "The states at the Fermi level are averaged over about 0.1 eV.", "A label such as Cr1 counts that element's sites, in the structure's order.", "The formation energy is relative to antiferromagnetic bcc Cr and orthorhombic S₈.", "Without a U, r²SCAN can turn an insulating sulfide or selenide with moments into a metal, as r²SCAN did GaV₄S₈ in our tests, though most such metals had no gap in HSE06 either.", "r²SCAN can give a metal moments that are too large, or that the real one lacks, and can choose the wrong order.", "r²SCAN's large moments on Cr made several metals' volumes over 5% too large in our tests."], "caution": "Some of these results are doubtful; see the notes after them.", "values": {"formation_energy_eV_per_atom": -1.019, "energy_above_hull_meV_per_atom": 0, "cohesive_energy_eV_per_atom": 4.2, "band_gap_eV": 0.0, "states_at_fermi_level_per_eV_per_atom": 0.19, "unenhanced_sommerfeld_coefficient_mJ_per_K2_per_mol_of_atoms": 0.44, "density_g_per_cm3": 4.03, "volume_Å3_per_atom": 16.72, "magnetic_order": "antiferromagnetic", "kind_of_order_is_decided_in_this_method": true, "net_moment_μB_per_formula_unit": 0.0, "dimensions_of_bonding": 3, "is_polar": false, "nearest_neighbours_Å": {"Cr–S": 2.37}, "neighbours": {"Cr1": "6 S (2 at 2.45 and 4 at 2.50 Å) and 2 Cr at 2.93 Å [CrS₆ octahedron, angles 87 to 93°]", "Cr2": "6 S (3 at 2.37, 1 at 2.44 and 2 at 2.47 Å) and 1 Cr at 2.93 Å [CrS₆ octahedron, angles 83 to 94°]", "S1": "4 Cr (3 at 2.37 and 1 at 2.45 Å)", "S2": "5 Cr (1 at 2.44, 2 at 2.47 and 2 at 2.50 Å)"}, "lowest_mixture_of_other_formulas": [{"formula": "Cr5S6", "space_group": "P-31c", "share_of_atoms": 0.524, "formation_energy_eV_per_atom": -0.976, "structure_is_from": "the Materials Project"}, {"formula": "Cr2S3", "space_group": "R-3", "share_of_atoms": 0.476, "formation_energy_eV_per_atom": -1.044, "structure_is_from": "the Materials Project"}], "energy_above_that_mixture_meV_per_atom": -11}, "measured": ["The measured magnetic order is antiferromagnetic, with ferromagnetic layers that alternate in direction (Bertaut et al., Journal de Physique, 1964).", "The measured Néel temperature is about 280 K (Bertaut et al., Journal de Physique, 1964).", "The measured Weiss temperature is −547 K (Bertaut et al., Journal de Physique, 1964).", "A real order can be non-collinear, or repeat over a longer distance than any of the few arrangements that are calculated.", "Measured: density 4.11 g/cm³ (brezinaite).", "Measured: density 4.16 g/cm³.", "Measured: density 4.12 g/cm³ (brezinaite).", "Measured: formation enthalpy -599.2 kJ/mol (brezinaite, 298.15 K).", "Measured: formation enthalpy -599.2 kJ/mol, or -0.8872 eV/atom (brezinaite, 298.15 K).", "Measured: volume 15.71 Å³/atom (diffraction)."], "structure": {"cell": {"a": 12.664, "b": 3.47, "c": 5.966, "beta": 116.74}, "sites": [["Cr", "2a", 0, 0, 0], ["Cr", "4i", 0.2588, 0, 0.2795], ["S", "4i", 0.1241, 0, 0.4557], ["S", "4i", 0.3627, 0, 0.0195]], "relaxed_in": "r²SCAN", "before_relaxation": {"source": "a calculated one from the Materials Project", "space_group": "C2/m", "cell": {"a": 12.801, "b": 3.49, "c": 6.073, "beta": 116.86}, "sites": [["Cr", "2a", 0, 0, 0], ["Cr", "4i", 0.2636, 0, 0.279], ["S", "4i", 0.1267, 0, 0.4502], ["S", "4i", 0.3643, 0, 0.0177]]}}, "notes_on_the_results": {"notes": ["Through its 6 S, Cr1 shares faces with 2 Cr, edges with 2 Cr, and corners with 12 Cr (Cr–S–Cr 128 to 133°). Through its 6 S, Cr2 shares a face with 1 Cr, edges with 6 Cr, and corners with 6 Cr (Cr–S–Cr 128 to 133°).", "Learned potentials relaxed some other structures of this formula and put them higher, and DFT didn't calculate them. The nearest are in space groups P6_3/m and P-3m1, and are estimated to lie about 60 and 85 meV per atom higher.", "The relaxed crystal is itself among the listed phases, one from the Materials Project, and the Materials Project or the COD lists a sample in its space group.", "Against the structure on which the magnetic orders were first compared, the lowest one's relaxation strains the crystal by up to 1.9% and shifts atoms by up to 0.07 Å.", "It has no gap, as the valence and conduction bands overlap, by at least 0.66 eV."]}, "run_times": {"relaxation_and_ground_state": ["r²SCAN single point (7 atoms, 96 k-points, spin-polarised): 11 s on 4 vCPUs (AMD EPYC).", "r²SCAN single point, 20 runs (spin-polarised): from 4 s (7 atoms, 384 k-points, light settings) to 22 s (28 atoms, 144 k-points, light settings) on 16 vCPUs (AMD EPYC), summing to 3.3 min.", "r²SCAN relaxation, 5 runs (spin-polarised): from 13 s (7 atoms, 324 k-points, 6 steps) to 27 s (14 atoms, 180 k-points, 10 steps) on 16 vCPUs (AMD EPYC), summing to 88 s.", "r²SCAN single point with band energies, 2 runs (14 atoms, 384 k-points, spin-polarised): 20 s (bands at 24 k-points) and 39 s (bands at 261 k-points) on 16 vCPUs (AMD EPYC).", "Together these used 93 vCPU-minutes."]}}